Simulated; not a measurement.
{"formula": "CaNb2O(P4O13)(P2O7)", "space_group": "C2/m", "property": "band gap under pressure", "method": {"name": "r²SCAN, from cells of slightly less and more volume with the shape and atoms relaxed, at 0 K", "program": "dft", "known_error": "In our tests of r²SCAN on nine mostly stiff crystals without moments, the gap's dE/d ln V was on average 1.0 eV from the measured one and its dE/dP 7 meV per GPa, though a soft crystal's error per GPa can be many times that."}, "notes": ["The remaining notes are on the crystal's structure and ground state.", "The gap in r²SCAN is typically 20 to 30% too narrow, by our tests."], "caution": "Some of these results are doubtful; see the notes after them.", "values": {"gap_slope_with_pressure_meV_per_GPa": 28.0, "gap_slope_with_log_volume_eV": -1.57, "least_direct_gap_slope_with_log_volume_eV": -1.57, "hydrostatic_bulk_modulus_GPa": 56.1}, "structure": {"cell": {"a": 13.336, "b": 10.656, "c": 12.419, "beta": 96.1}, "sites": [["Ca", "4i", 0.2247, 0, 0.6363], ["Nb", "4g", 0, 0.2449, 0], ["Nb", "4i", 0.2862, 0, 0.3215], ["P", "4i", 0.1402, 0, 0.9091], ["P", "4i", 0.3431, 0, 0.0428], ["P", "8j", 0.0602, 0.2632, 0.6027], ["P", "8j", 0.1101, 0.2399, 0.2674], ["O", "4h", 0, 0.3302, 0.5], ["O", "4i", 0.1265, 0, 0.7897], ["O", "4i", 0.2593, 0, 0.9424], ["O", "4i", 0.2774, 0, 0.4589], ["O", "4i", 0.2971, 0, 0.1459], ["O", "8j", 0.0237, 0.1946, 0.3381], ["O", "8j", 0.0571, 0.2394, 0.1498], ["O", "8j", 0.0946, 0.3817, 0.9726], ["O", "8j", 0.0987, 0.116, 0.9647], ["O", "8j", 0.1018, 0.3692, 0.6756], ["O", "8j", 0.1308, 0.1688, 0.5689], ["O", "8j", 0.1506, 0.3639, 0.3005], ["O", "8j", 0.1845, 0.1317, 0.2778]], "relaxed_in": "r²SCAN", "starting_structure": "a measured one from the Crystallography Open Database"}, "ground_state": {"method": "r²SCAN", "program": "dft", "energy_above_hull_meV_per_atom": 0, "band_gap_eV": 2.98, "magnetic_order": "none"}, "notes_on_the_results": {"notes": ["With 2% less and more volume (steps of 0.02 in ln V), and the shape and atoms relaxed, the pressure changes by +1.13 and −1.11 GPa, which is a bulk modulus of 56.1 GPa. Each 1% of volume changes a by 0.25%, b by 0.28% and c by 0.47%, and the angles too.", "The r²SCAN gap changes by +29 meV when squeezed and by −34 meV when stretched, so dE/d ln V is −1.57 eV and dE/dP is 28.0 meV per GPa.", "The gap stays direct, so the least direct gap has nearly the same slope.", "Its elastic constants didn't settle whether the structure is mechanically stable, and these results are for it with its symmetry kept."]}, "run_times": {"this_property": ["r²SCAN relaxation in a fixed cell, 7 runs (60 atoms, 48 k-points): from 46 s (4 steps) to 98 s (9 steps) on 16 vCPUs (AMD EPYC), summing to 8.3 min.", "r²SCAN single point with band energies, 3 runs (60 atoms, 16 k-points, bands at 32 k-points): 26 to 29 s each on 16 vCPUs (AMD EPYC), summing to 83 s.", "Together these used 2.6 vCPU-hours."]}}